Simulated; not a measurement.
{"formula": "AcRhSbO6", "space_group": "P-31c", "property": "Bader charges", "method": {"name": "r²SCAN, with Bader's analysis of the density", "program": "our DFT code", "known_error": "In our tests on over 100 crystals, our DFT code's and VASP's mean charges of an element differed by 0.01 e in the median, and by about 0.3 e at most, in perchlorates, where our DFT code's match a calculation with all the electrons."}, "notes": ["Sites are numbered by element in the order of the structure's list, and are given only where an element's atoms differ by 0.05 e or more.", "A range is over the atoms of one site, which the magnetic order or its distortion makes unlike.", "A Bader charge is not an oxidation state: in a salt it's usually smaller, and in an alloy it also counts how the atoms share the space.", "Our own script averages the atoms' charges, and gives any maximum of the density on a bond between two like atoms of a non-metal or metalloid to those atoms.", "The values leave out spin–orbit coupling.", "The remaining notes are on the crystal's structure and ground state.", "The magnetic orders were compared without spin–orbit coupling, which is strong on Rh, and can change which is lowest.", "r²SCAN can choose the wrong magnetic order, or give one to a crystal that really has none."], "caution": "The crystal's structure or ground state is in some doubt; see the notes after the results.", "structure": {"cell": {"a": 5.271, "c": 10.798}, "sites": [["Rh", "2c", "1/3", "2/3", 0.25], ["Ac", "2b", 0, 0, 0], ["Sb", "2d", "2/3", "1/3", 0.25], ["O", "12i", -0.0002, 0.374, 0.1473]], "relaxed_in": "r²SCAN", "starting_structure": "a calculated one from the Alexandria database"}, "values": {"mean_charges_e": {"Rh": 1.66, "Ac": 2.43, "Sb": 3.01, "O": -1.18}, "charges_of_unlike_sites_e": {"O": {"from": -1.2, "to": -1.14}}, "mean_basin_volumes_Å3": {"Rh": 11.0, "Ac": 22.7, "Sb": 9.1, "O": 14.5}}, "ground_state": {"method": "r²SCAN", "program": "our DFT code", "energy_above_hull_meV_per_atom": 35, "magnetic_order": "ferromagnetic", "kind_of_order_is_decided_in_this_method": false}, "notes_on_the_results": {"notes": ["The remaining notes are on the crystal's structure and ground state.", "The magnetic order is undecided, since the lowest states are too close to rank with confidence.", "A distortion to a lower symmetry strains the crystal by up to 1.5% and shifts atoms by up to 0.05 Å, which is averaged out in the structure that is given.", "Without a U, the gap in r²SCAN of a compound with moments on an open d shell can be several times too narrow."]}, "run_times": {"this_property": ["Our DFT code, r²SCAN single point with Bader charges (18 atoms, 147 k-points, spin-polarised): 4.6 min on 4 vCPUs (Intel Xeon)."]}}